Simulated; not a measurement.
{"formula": "Fe3AlC", "space_group": "R-3m", "property": "electric field gradients and quadrupole couplings", "method": {"name": "r²SCAN", "program": "dft", "known_error": "In our tests on 74 crystals, none a known magnet or with a U, 83 quadrupole couplings lay typically 10% from the measured ones, but small ones can be far off, and in four salts with nearly degenerate d orbitals Fe's Mössbauer splittings were mostly 1.6 to 3 times too large."}, "notes": ["The gradients are for atoms at rest. Vzz is the tensor's principal value of largest size. A coupling is the size of eQVzz/h, for the isotope's tabulated quadrupole moment Q (Stone, IAEA, INDC(NDS)-0833, 2021).", "The gradients are those of the magnetic state, whose order, uneven filling of the orbitals or slight distortion can give a site a gradient or an asymmetry that the structure's symmetry forbids. Where it makes a site's atoms differ, the largest is given. An NQR line leaves out the hyperfine field of that order, which would split it.", "The remaining notes are on the crystal's structure and ground state.", "r²SCAN puts the magnetic metals Cr, Fe and Co too low in energy beside many of their compounds, so one that has been made can seem unstable, most of all where that element is among its competing phases.", "r²SCAN can give a metal moments that are too large, or that the real one lacks, and can choose the wrong order."], "caution": "Some of these results are doubtful; see the notes after them.", "structure": {"cell": {"a": 5.304, "c": 6.837}, "sites": [["Fe", "9d", 0.5, 0, 0.5], ["Al", "3b", 0, 0, 0.5], ["C", "3a", 0, 0, 0]], "relaxed_in": "r²SCAN", "starting_structure": "a calculated one from the Materials Project"}, "values": {"sites": {"Fe": {"Vzz_1e21_V_per_m2": -8.52, "asymmetry": 0.02}, "Al": {"Vzz_1e21_V_per_m2": 0.56, "asymmetry": 0.0, "Vzz_axis": "along c", "isotope": "27Al", "quadrupole_coupling_size_MHz": 1.98, "highest_NQR_line_MHz": 0.594}, "C": {"Vzz_1e21_V_per_m2": 0.07, "asymmetry": 0.0}}}, "ground_state": {"method": "r²SCAN", "program": "dft", "energy_above_hull_meV_per_atom": 114, "magnetic_order": "antiferromagnetic"}, "notes_on_the_results": {"notes": ["By Löwdin's projections, Al's p orbital along the axis of Vzz holds 0.87 electrons, and the two across it 0.88 each on average. These counts move charge from anions to cations, so they compare only between sites with like neighbours, and to about 0.03 electron. So small an imbalance says little about the gradient.", "At Fe and C, a coarser mesh of k-points may change the gradient by up to a quarter, or by 0.04 × 10²¹ V/m² where it is small.", "The remaining notes are on the crystal's structure and ground state.", "The crystal's relaxation began in space group Pm-3m with 5 atoms in the primitive cell, and didn't keep that symmetry."]}, "run_times": {"this_property": ["r²SCAN single point with electric field gradients, 2 runs (10 atoms, spin-polarised): 47 s (12×12×12 k-mesh) and 83 s (3,584 k-points) on 16 vCPUs.", "r²SCAN single point (10 atoms, 1,024 k-points, spin-polarised): 34 s on 16 vCPUs (Intel Xeon).", "Together these used 44 vCPU-minutes."]}}